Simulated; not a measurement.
{"formula": "Sr2HfIrO6", "space_group": "Fm-3m", "property": "optical response and colour of a metal", "method": {"name": "r²SCAN", "program": "dft", "known_error": "In our tests on 21 metals, its reflectance near 633 nm missed the measured one by 4 percentage points in the median, but by 19 to 28 in copper, TiN and AuAl₂, and in an earlier test by 38 in VN."}, "notes": ["The spectrum is that of independent particles, without local fields or spin–orbit coupling. The free electrons' damping isn't calculated, but taken as 0.1 eV. The transitions between bands are smeared by 0.1 eV, and their lifetimes, which would smooth peaks and dips, are left out.", "A reflectance is a flat surface's at normal incidence, and the colour is that of its mirror reflection in daylight. They and ε are means over polarisations. The film is free-standing and has that mean ε, and the sunlight is AM1.5G. The sphere is far smaller than the wavelength, and a value for a range is a mean over photon energy.", "These are the figures of the magnetic order that is given, and can change much with that order. The plasma energy and colour can be far off if the moments are false.", "The lowest plasmon is taken as the first energy at which ε₁ rises through zero with an ε₂ under 2, or under 5 if that zero is sharp. The strongest peak of energy loss can lie far higher.", "The remaining notes are on the crystal's structure and ground state.", "Without a U, r²SCAN can turn an insulating oxide or halide with moments into a metal.", "The magnetic orders were compared without spin–orbit coupling, which is strong on Ir, and can change which is lowest.", "r²SCAN can give a metal moments that are too large, or that the real one lacks, and can choose the wrong order."], "caution": "The crystal's structure or ground state is in some doubt; see the notes after the results.", "structure": {"cell": {"a": 8.049}, "sites": [["Sr", "8c", 0.25, 0.25, 0.25], ["Hf", "4a", 0, 0, 0], ["Ir", "4b", 0.5, 0.5, 0.5], ["O", "24e", 0.2536, 0, 0]], "relaxed_in": "r²SCAN", "starting_structure": "a calculated one from the Alexandria database"}, "values": {"unscreened_plasma_energy_of_free_electrons_eV": 2.14, "lowest_plasmon_eV": 1.05, "interband_onset_eV": null, "width_of_clear_window_above_plasmon_eV": 2.17, "reflectance_percent": {"450 nm": 15, "550 nm": 12, "633 nm": 10, "650 nm": 10}, "permittivity_at_633_nm": {"ε1": 3.8, "ε2": 0.06}, "interband_ε2": {"0.5 eV": 1.2, "0.75 eV": 0.27, "1 eV": 0.09, "1.25 eV": 0.03, "1.5 eV": 0.0, "2 eV": 0.0, "3 eV": 0.7, "5 eV": 2.5}, "colour_CIELAB": {"L*": 41, "a*": -1, "b*": -7, "C*": 7}, "sunlight_absorbed_by_an_opaque_piece_percent": 80, "daylight_through_a_10_nm_film_percent": 96, "absorption_of_a_small_sphere_in_water_um2_per_um3": {"400 to 700 nm": 0.88, "700 to 1350 nm": 2.3}, "mean_interband_ε2_from_800_to_2500_nm": 0.2}, "ground_state": {"method": "r²SCAN", "program": "dft", "energy_above_hull_meV_per_atom": 14, "magnetic_order": "ferromagnetic"}, "notes_on_the_results": {"notes": ["With the transitions between bands, the lowest plasmon lies at 1.05 eV, where the mean ε₁ rises through zero and ε₂, with the free electrons' part, is 0.46.", "Up to 8 eV, the mean ε₂ of the transitions between bands has local peaks of 1.1 at 3.4 eV and 3.9 at 5.2 eV. It is already over 1 at 0.3 eV, the lowest energy that is looked at, so no onset is given. But it falls under 1 higher up. Counting only energies below 5 eV, it stays there longest from 0.53 eV, and that stretch ends at 3.22 eV. It stays under 1 from the plasmon up to 3.22 eV, which is a clear window of 2.17 eV.", "Between 0.5 and 5 eV, a small sphere of it in water absorbs with its most prominent peak at 0.81 eV, where its cross-section for each volume is 82 μm² per μm³ and ε is −3.4 + 1.0i. The sphere's plasmon needs ε₁ near −3.5 and a small ε₂.", "The remaining notes are on the crystal's structure and ground state.", "The Ir ions lie on a symmetry axis and, by a rough count from the net moment, may have their d level partly filled. Uniform strains that split it led to no clearly lower state, but no run started from a Jahn–Teller distortion that alternates from ion to ion. So r²SCAN could have missed a gap that needs such a distortion, or an order of the orbitals or charges.", "Spin–orbit coupling takes the ground state's largest spin moment from 0.45 to 0.14 μB."]}, "run_times": {"this_property": ["r²SCAN single point with independent-particle optics (10 atoms, 1,024 k-points, 112 bands, k·p interpolation between the k-points, spin-polarised): 88 s on 4 vCPUs (AMD EPYC)."]}}